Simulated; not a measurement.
{"formula": "Mn3Co4Ga", "space_group": "I4/mmm", "property": "shifts of the vibrations at Γ with pressure", "method": {"name": "harmonic modes at Γ, from force constants by displacements in r²SCAN, in cells with 2% less and more volume, with the shape and atoms relaxed, in the same magnetic order", "program": "The DFT code, with our own scripts for the modes and their slopes", "known_error": "In our only test on a metal, Sb, the slope was nearly twice the measured one, while in 14 insulators without moments, half of 62 measured slopes, all under 10 cm⁻¹ per GPa, were met within 0.4."}, "notes": ["A Grüneisen parameter is −d ln ν/d ln V, and a slope is that times the frequency over the bulk modulus, both at zero pressure and 0 K.", "In our tests on 20 non-magnetic metals in r²SCAN, 1.5 times the k-points along each axis changed the highest line's Grüneisen parameter by 3% or less in 18, and by 10 and 14% in the other two.", "In our tests, two codes' Grüneisen parameters differed by up to 0.15 for lines above 170 cm⁻¹, and mostly by up to 0.4 for those from 90 to 150, and none under 90 was compared.", "The k-points can move a metal's low modes far: in our tests a denser mesh raised one by half in one metal, and made a large imaginary one real in another.", "The remaining notes are on the crystal's structure and ground state.", "r²SCAN puts the magnetic metals Cr, Fe and Co too low in energy beside many of their compounds, so one that has been made can seem unstable, most of all where that element is among its competing phases.", "r²SCAN can give a metal moments that are too large, or that the real one lacks, and can choose the wrong order.", "r²SCAN's large moments on Mn made several metals' volumes over 5% too large in our tests."], "caution": "Some of these results are doubtful; see the notes after them.", "structure": {"cell": {"a": 4.003, "c": 11.417}, "sites": [["Mn", "2a", 0, 0, 0], ["Mn", "4e", 0, 0, 0.2513], ["Co", "8g", 0, 0.5, 0.1286], ["Ga", "2b", 0, 0, 0.5]], "relaxed_in": "r²SCAN", "starting_structure": "a calculated one from the Alexandria database"}, "values": {"highest_mode_slope_cm-1_per_GPa": 3.1, "highest_mode_gruneisen_parameter": 1.95, "least_gruneisen_parameter_of_modes_from_50_cm-1": 1.34, "modes": [{"frequency_cm-1": 179, "symmetry": "Eu", "allowed_in": "infrared", "gruneisen_parameter": 1.69, "slope_cm-1_per_GPa": 1.5, "kinetic_energy_and_motion": "Ga 55%, Co 34%"}, {"frequency_cm-1": 207, "symmetry": "A2u", "allowed_in": "infrared", "gruneisen_parameter": 1.91, "slope_cm-1_per_GPa": 2.0, "kinetic_energy_and_motion": "Ga 72%, Mn 25%"}, {"frequency_cm-1": 207, "symmetry": "Eg", "allowed_in": "Raman", "gruneisen_parameter": 1.9, "slope_cm-1_per_GPa": 2.0, "kinetic_energy_and_motion": "Co 88%"}, {"frequency_cm-1": 210, "symmetry": "Eg", "allowed_in": "Raman", "gruneisen_parameter": 1.34, "slope_cm-1_per_GPa": 1.4, "kinetic_energy_and_motion": "Co 76%, Mn 24%"}, {"frequency_cm-1": 212, "symmetry": "Eu", "allowed_in": "infrared", "gruneisen_parameter": 1.61, "slope_cm-1_per_GPa": 1.7, "kinetic_energy_and_motion": "Mn 78%"}, {"frequency_cm-1": 223, "symmetry": "A1g", "allowed_in": "Raman", "gruneisen_parameter": 2.36, "slope_cm-1_per_GPa": 2.7, "kinetic_energy_and_motion": "Co 92%"}, {"frequency_cm-1": 235, "symmetry": "B1g", "allowed_in": "Raman", "gruneisen_parameter": 1.76, "slope_cm-1_per_GPa": 2.1, "kinetic_energy_and_motion": "Co 100%"}, {"frequency_cm-1": 243, "symmetry": "A1g", "allowed_in": "Raman", "gruneisen_parameter": 1.72, "slope_cm-1_per_GPa": 2.1, "kinetic_energy_and_motion": "Mn 92%"}, {"frequency_cm-1": 256, "symmetry": "B2u", "allowed_in": "neither Raman nor infrared", "gruneisen_parameter": 1.66, "slope_cm-1_per_GPa": 2.2, "kinetic_energy_and_motion": "Co 100%"}, {"frequency_cm-1": 269, "symmetry": "A2u", "allowed_in": "infrared", "gruneisen_parameter": 1.87, "slope_cm-1_per_GPa": 2.6, "kinetic_energy_and_motion": "Mn 54%, Co 36%"}, {"frequency_cm-1": 271, "symmetry": "Eu", "allowed_in": "infrared", "gruneisen_parameter": 1.77, "slope_cm-1_per_GPa": 2.5, "kinetic_energy_and_motion": "Mn 56%, Co 44%"}, {"frequency_cm-1": 285, "symmetry": "Eu", "allowed_in": "infrared", "gruneisen_parameter": 1.95, "slope_cm-1_per_GPa": 2.8, "kinetic_energy_and_motion": "Co 62%, Mn 20%, Ga 18%"}, {"frequency_cm-1": 307, "symmetry": "A2u", "allowed_in": "infrared", "gruneisen_parameter": 1.63, "slope_cm-1_per_GPa": 2.5, "kinetic_energy_and_motion": "Mn 86%"}, {"frequency_cm-1": 311, "symmetry": "Eg", "allowed_in": "Raman", "gruneisen_parameter": 1.95, "slope_cm-1_per_GPa": 3.1, "kinetic_energy_and_motion": "Mn 64%, Co 36%"}], "bulk_modulus_GPa": 197, "percent_change_of_axes_for_1_percent_of_volume": {"a": 0.32, "c": 0.37}}, "ground_state": {"method": "r²SCAN", "program": "dft", "energy_above_hull_meV_per_atom": 46, "magnetic_order": "ferromagnetic"}, "notes_on_the_results": {"notes": ["If it's really a metal, free electrons largely hide the infrared lines.", "A separate calculation of its harmonic spectrum, by frozen waves, found no imaginary mode at its own wavevectors."]}, "run_times": {"this_property": ["r²SCAN relaxation in a fixed cell, 5 runs (8 atoms, 864 k-points, spin-polarised): from 11 s to 22 s (both of those: 3 steps) on 16 vCPUs (AMD EPYC), summing to 75 s.", "r²SCAN finite-difference Γ-point phonons with their ground state, 3 runs (8 atoms, 864 k-points, spin-polarised): 9.2 to 13 min each on 16 vCPUs (Intel Xeon), summing to 33 min.", "Together these used 9.2 vCPU-hours."]}}